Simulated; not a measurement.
{"formula": "CaScMg6", "space_group": "P4/mmm", "property": "relaxed structure and formation energy", "method": {"name": "r²SCAN", "program": "dft", "known_error": "On alloys and other crystals with few anions or none in our tests, it missed measured formation enthalpies by 0.05 eV per atom and volumes by 1.5% on average. Its competing phases and elements may have used any of our builds. Put on one zero, their energies agreed within 0.13 meV per atom in nine of ten, but about one magnetic run in fifty ended in another state."}, "notes": ["A learned potential took the relaxation's first steps, and DFT finished it. No distortion of lower symmetry was looked for, except any that an order of spins or orbitals brings, so the crystal may be unstable against one.", "The hull is built from a list of measured and predicted phases of these elements, in the same method. Most of those were relaxed by a learned potential and then loosely by DFT, which in a few left the potential's cell as it was.", "In our tests the cohesive energies of 22 transition metals missed by 0.4 eV per atom on average, and a compound carries its elements' errors in proportion.", "The states at the Fermi level are averaged over about 0.1 eV.", "A label such as Mg1 counts that element's sites, in the structure's order.", "The formation energy is relative to fcc Ca, hcp Sc (ferromagnetic in r²SCAN, unlike the real metal; the moments lower that metal by about 40 meV per Sc atom) and hcp Mg.", "Our list of phases has no other structure of this formula, so none was compared."], "caution": "Some of these results are doubtful; see the notes after them.", "structure": {"cell": {"a": 4.621, "c": 9.314}, "sites": [["Ca", "1a", 0, 0, 0], ["Sc", "1b", 0, 0, 0.5], ["Mg", "1c", 0.5, 0.5, 0], ["Mg", "1d", 0.5, 0.5, 0.5], ["Mg", "4i", 0, 0.5, 0.2629]], "relaxed_in": "r²SCAN", "before_relaxation": {"source": "a calculated one from the Alexandria database", "space_group": "P4/mmm", "cell": {"a": 4.63, "c": 9.316}, "sites": [["Ca", "1a", 0, 0, 0], ["Sc", "1b", 0, 0, 0.5], ["Mg", "1c", 0.5, 0.5, 0], ["Mg", "1d", 0.5, 0.5, 0.5], ["Mg", "4i", 0, 0.5, 0.2622]]}}, "values": {"formation_energy_eV_per_atom": -0.015, "energy_above_hull_meV_per_atom": 51, "cohesive_energy_eV_per_atom": 2.06, "band_gap_eV": 0.0, "states_at_fermi_level_per_eV_per_atom": 0.7, "unenhanced_sommerfeld_coefficient_mJ_per_K2_per_mol_of_atoms": 1.64, "density_g_per_cm3": 1.93, "volume_Å3_per_atom": 24.86, "magnetic_order": "antiferromagnetic", "kind_of_order_is_decided_in_this_method": false, "net_moment_μB_per_formula_unit": 0.0, "dimensions_of_bonding": 3, "is_polar": false, "nearest_neighbours_Å": {"Mg–Mg": 3.2, "Sc–Mg": 3.2, "Ca–Mg": 3.27}, "neighbours": {"Ca": "12 Mg (4 at 3.27 and 8 at 3.37 Å) [cuboctahedron]", "Sc": "12 Mg (8 at 3.20 and 4 at 3.27 Å) [cuboctahedron]", "Mg1": "4 Ca at 3.27 Å and 8 Mg at 3.37 Å [cuboctahedron]", "Mg2": "8 Mg at 3.20 Å and 4 Sc at 3.27 Å [cuboctahedron]", "Mg3": "2 Sc at 3.20 Å, 8 Mg (2 at 3.20, 4 at 3.27 and 2 at 3.37 Å) and 2 Ca at 3.37 Å [cuboctahedron]"}, "lowest_mixture_of_other_formulas": [{"formula": "CaMg2", "space_group": "P6_3/mmc", "share_of_atoms": 0.375, "formation_energy_eV_per_atom": -0.131, "structure_is_from": "the Materials Project"}, {"formula": "ScMg3", "space_group": "P6_3/mmc", "share_of_atoms": 0.375, "formation_energy_eV_per_atom": -0.033, "structure_is_from": "the Materials Project"}, {"formula": "ScMg7", "space_group": "I4/mmm", "share_of_atoms": 0.25, "formation_energy_eV_per_atom": -0.017, "structure_is_from": "Alexandria"}], "energy_above_that_mixture_meV_per_atom": 51}, "notes_on_the_results": {"notes": ["The magnetic order is undecided, since the lowest states are too close to rank with confidence. Only some starts reach its moments, and DFT often gives such a metal moments that the real one lacks, so this one's may not be real."]}, "run_times": {"relaxation_and_ground_state": ["The learned potential PET-MAD, first guess at the structure, which DFT may not use (8 atoms): 21 s on 4 vCPUs (Intel Xeon).", "r²SCAN single point, 12 runs: from 5 s (8 atoms, 192 k-points, light settings) to 17 s (16 atoms, 96 k-points, spin-polarised, light settings) on 4 vCPUs (AMD EPYC), summing to 2.0 min.", "r²SCAN single point, 3 runs (16 atoms, spin-polarised): from 9 s (128 k-points, light settings) to 34 s (96 k-points, light settings) on 16 vCPUs, summing to 69 s.", "r²SCAN relaxation (8 atoms, 192 k-points, 4 steps): 12 s on 4 vCPUs (AMD EPYC).", "r²SCAN relaxation (8 atoms, 432 k-points, 5 steps): 9 s on 16 vCPUs (AMD EPYC).", "r²SCAN single point with band energies (16 atoms, 243 k-points, bands at 60 k-points, spin-polarised): 43 s on 16 vCPUs (AMD EPYC).", "Together these used 42 vCPU-minutes."]}}